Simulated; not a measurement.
{"formula": "Ti3CN2", "space_group": "Immm", "property": "electric field gradients and quadrupole couplings", "method": {"name": "r²SCAN", "program": "dft", "known_error": "In our tests on 74 crystals, 83 quadrupole couplings of various elements lay typically 10% from the measured ones, and within 25% four times in five, though small ones can be far off."}, "notes": ["The gradients are for atoms at rest. Vzz is the tensor's principal value of largest size. A coupling is the size of eQVzz/h, for the isotope's tabulated quadrupole moment Q (Stone, IAEA, INDC(NDS)-0833, 2021). A site's number counts its element's sites in the structure's order."], "caution": "Some of these results are doubtful; see the notes after them.", "values": {"sites": {"Ti1": {"Vzz_1e21_V_per_m2": -4.04, "asymmetry": 0.04, "isotope": "49Ti", "quadrupole_coupling_size_MHz": 24.2, "highest_NQR_line_MHz": 5.18}, "Ti2": {"Vzz_1e21_V_per_m2": 1.81, "asymmetry": 0.11, "isotope": "49Ti", "quadrupole_coupling_size_MHz": 10.8, "highest_NQR_line_MHz": 2.31}, "C": {"Vzz_1e21_V_per_m2": 0.26, "asymmetry": 0.24}, "N": {"Vzz_1e21_V_per_m2": -0.29, "asymmetry": 0.25, "Vzz_axis": "along b (towards a neighbouring Ti)", "isotope": "14N", "quadrupole_coupling_size_MHz": 0.141, "highest_NQR_line_MHz": 0.114}}}, "structure": {"cell": {"a": 3.014, "b": 4.256, "c": 9.058}, "sites": [["Ti", "2a", 0, 0, 0], ["Ti", "4i", 0, 0, 0.336], ["C", "2d", 0.5, 0, 0.5], ["N", "4j", 0.5, 0, 0.1659]], "relaxed_in": "r²SCAN", "starting_structure": "a calculated one from the Alexandria database"}, "ground_state": {"method": "r²SCAN", "program": "dft", "energy_above_hull_meV_per_atom": 0, "magnetic_order": "none"}, "notes_on_the_results": {"notes": ["By Löwdin's projections, N's p orbital along the axis of Vzz holds 1.44 electrons, and the two across it 1.43 each on average. These counts move charge from anions to cations, so they compare only between sites with like neighbours, and to about 0.03 electron. In our tests an imbalance of under 0.2 electron followed the gradient poorly.", "At Ti1, Ti2 and C, a coarser mesh of k-points may change the gradient by up to a quarter, or by 0.04 × 10²¹ V/m² where it is small."]}, "run_times": {"this_property": ["r²SCAN single point with electric field gradients (6 atoms, 6,561 k-points): 11 s on 16 vCPUs (AMD EPYC).", "r²SCAN single point with electric field gradients (6 atoms, 3,000 k-points): 16 s on 4 vCPUs (Intel Xeon).", "r²SCAN single point (6 atoms, 1,536 k-points): 13 s on 4 vCPUs (AMD EPYC).", "Together these used 4.9 vCPU-minutes."]}}